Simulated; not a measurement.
{"formula": "MoP2", "space_group": "Cmc2_1", "property": "electric field gradients and quadrupole couplings", "method": {"name": "r²SCAN", "program": "dft", "known_error": "In our tests on 74 crystals, 83 quadrupole couplings of various elements lay typically 10% from the measured ones, and within 25% four times in five, though small ones can be far off."}, "notes": ["The gradients are for atoms at rest. Vzz is the tensor's principal value of largest size. A coupling is the size of eQVzz/h, for the isotope's tabulated quadrupole moment Q (Stone, IAEA, INDC(NDS)-0833, 2021). A site's number counts its element's sites in the structure's order."], "caution": "Some of these results are doubtful; see the notes after them.", "values": {"sites": {"Mo": {"Vzz_1e21_V_per_m2": 7.05, "asymmetry": 0.81, "Vzz_axis": "along a", "isotope": "95Mo", "quadrupole_coupling_size_MHz": 3.75, "highest_NQR_line_MHz": 1.02}, "P1": {"Vzz_1e21_V_per_m2": -4.58, "asymmetry": 0.81}, "P2": {"Vzz_1e21_V_per_m2": 1.58, "asymmetry": 0.62}}}, "structure": {"cell": {"a": 3.16, "b": 11.199, "c": 5.004}, "sites": [["Mo", "4a", 0, 0.0934, 0], ["P", "4a", 0, 0.2996, 0.1967], ["P", "4a", 0, 0.4312, 0.881]], "relaxed_in": "r²SCAN", "starting_structure": "a calculated one from the Materials Project"}, "ground_state": {"method": "r²SCAN", "program": "dft", "energy_above_hull_meV_per_atom": 0, "magnetic_order": "none"}, "notes_on_the_results": {"notes": ["By Löwdin's projections, Mo's d orbitals hold 5.49 electrons, and dxy + dx²−y² − (dxz + dyz)/2 − dz² is +0.27, with z along the axis of Vzz. These counts move charge from anions to cations, so they compare only between sites with like neighbours, and to about 0.03 electron. A positive imbalance makes Vzz more positive, but uneven p orbitals, which aren't counted, often outweigh it.", "At P1 and P2, a coarser mesh of k-points may change the gradient by up to a quarter, or by 0.04 × 10²¹ V/m² where it is small.", "Where the asymmetry is near 1, Vzz's sign and axis say little.", "The remaining notes are on the crystal's structure and ground state.", "Learned potentials relaxed some other structures of this formula and put them higher, and DFT didn't calculate them, so one may still be lower."]}, "run_times": {"this_property": ["r²SCAN single point with electric field gradients (6 atoms, 4,680 k-points): 12 s on 16 vCPUs (AMD EPYC).", "r²SCAN single point with electric field gradients (6 atoms, 2,058 k-points): 12 s on 4 vCPUs (AMD EPYC).", "r²SCAN single point (6 atoms, 1,080 k-points): 13 s on 4 vCPUs (AMD EPYC).", "Together these used 4.9 vCPU-minutes."]}}